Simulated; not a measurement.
{"formula": "CuCoF4", "space_group": "I4/mcm", "property": "band gap", "method": {"name": "HSE06, without phonons or spin–orbit coupling", "program": "dft", "known_error": "In our tests on 44 magnetic insulators of 3d metals, HSE06 missed the measured gap, mostly an edge of absorption, by 0.7 eV on average, and was usually too wide."}, "notes": ["The least direct gap is taken within one spin.", "Excitations within a partly filled d shell can absorb light far below this gap.", "The remaining notes are on the crystal's structure and ground state.", "r²SCAN+U can choose the wrong magnetic order, or give one to a crystal that really has none."], "values": {"band_gap_eV": 3.88, "gap_type": "between opposite spins", "valence_top_at": "Γ", "conduction_bottom_at": "Γ", "least_direct_gap_eV": 5.16, "least_direct_gap_at": "Γ", "sizes_of_the_largest_moments_within_atomic_spheres_μB": {"Co": 2.73, "Cu": 0.82}}, "structure": {"cell": {"a": 5.041, "c": 9.966}, "sites": [["Cu", "4d", 0, 0.5, 0], ["Co", "4a", 0, 0, 0.25], ["F", "16l", 0.1948, 0.6948, 0.1316]], "relaxed_in": "r²SCAN+U (U = 2.3 eV on Co)", "starting_structure": "a calculated one from the Alexandria database"}, "ground_state": {"method": "r²SCAN+U", "program": "dft", "energy_above_hull_meV_per_atom": 45, "band_gap_eV": 1.81, "magnetic_order": "ferrimagnetic"}, "notes_on_the_results": {"notes": ["The valence top is in the minority spin, and the conduction bottom in the other.", "The remaining notes are on the crystal's structure and ground state.", "Another structure of this formula, one from OQMD in space group Cmmm, lies 26 meV per atom below the crystal."]}, "run_times": {"this_property": ["HSE06 single point with band energies (12 atoms, 75 k-points, bands at 5 k-points, spin-polarised): 23 s on 16 vCPUs (AMD EPYC)."]}}